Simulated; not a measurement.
{"formula": "Cu2ZnGeS4", "space_group": "I-4", "property": "refractive index and optical absorption", "method": {"name": "r²SCAN by independent particles, moved to HSE06's gap, without excitons, local fields, phonons or spin–orbit coupling", "program": "dft", "known_error": "In our tests on 54 crystals with direct gaps over 1.2 eV, it missed the refractive index measured below the gap by 3% on average, while Abbe numbers were about a quarter too high, and absorption near the edge was often only half the measured."}, "notes": ["The onsets share the error of HSE06's gap. In our tests on 80 compounds of Cu or Ag, HSE06 missed the measured gap by 0.35 eV on average, and was usually too narrow.", "The remaining notes are on the crystal's structure and ground state.", "r²SCAN puts Cu's and Ag's filled d levels too high, so such a compound's gap is typically 0.6 to 1.1 eV too narrow, and can close."], "caution": "Some of these results are doubtful; see the notes after them.", "structure": {"cell": {"a": 5.307, "c": 10.524}, "sites": [["Cu", "2a", 0, 0, 0], ["Cu", "2c", 0, 0.5, 0.25], ["Zn", "2b", 0, 0, 0.5], ["Ge", "2d", 0, 0.5, 0.75], ["S", "8g", 0.2423, 0.2501, 0.8729]], "relaxed_in": "r²SCAN", "starting_structure": "a calculated one from the Materials Cloud three-dimensional crystals database, as copied in the data set Massive Atomic Diversity"}, "values": {"refractive_index_at_long_wavelengths": 2.68, "electronic_permittivity": 7.19, "refractive_index_at_589_nm": 3.08, "refractive_index_at_589_nm_by_polarisation": {"across c": 3.11, "along c": 3.04}, "birefringence_at_long_wavelengths": 0.015, "birefringence_at_589_nm": 0.064, "abbe_number": null, "onset_of_direct_absorption_at_1_per_μm_eV": 1.99, "onset_above_band_gap_eV": 0.08, "onset_of_direct_absorption_at_10_per_μm_eV": 2.64, "direct_absorption_at_589_nm_per_μm": 2.9, "efficiency_of_an_ideal_solar_cell_0.5_μm_thick_by_direct_absorption_percent": 22.4}, "measured": ["Measured on Cu2ZnGeS4 (phase not stated): electronic permittivity 6.3 (Sellmeier extrapolation to infinite wavelength, spectroscopic ellipsometry).", "Measured: refractive index 2.65 (at 886 nm, variable-angle spectroscopic ellipsometry)."], "ground_state": {"method": "r²SCAN", "program": "dft", "energy_above_hull_meV_per_atom": 0, "magnetic_order": "none"}, "notes_on_the_results": {"notes": ["Every transition is moved up by 0.89 eV, which makes the least direct gap 1.91 eV, as in HSE06. That is also its band gap.", "The transition across r²SCAN's least direct gap, at Γ, is allowed: its Kane energy 2|p|²/m is 1.3 eV, as a mean over polarisations (0.00 across c and 3.9 along c). Another strong transition lies only 0.09 eV higher, and isn't counted.", "Some polarisation reaches 1 per μm at 1.93 eV, and at 2.02 eV all of them do, a spread of 0.09 eV. By axis, it is first reached at 2.02 eV across c and 1.93 eV along c.", "Up to 9 eV, the mean ε₂, smoothed, has peaks of 6.4 at 2.9 eV, 7.3 at 5.9 eV and 10 at 7.6 eV.", "Light of 589 nm lies above the direct gap, so the index there is the real part of a complex one, which we haven't tested and which can change fast with the wavelength. The mean index rises by 0.2784 from 656 to 486 nm, for an Abbe number of 7.5, which doesn't count, since the crystal absorbs at or near those wavelengths.", "Sunlight (AM1.5G) offers 16.7 mA/cm² above the band gap of 1.91 eV, of which a film 500 nm thick on a mirror, with no reflection at its front, absorbs 15.1. With only the radiative loss of a perfect absorber with that gap, a film's efficiency would be 22.4%."]}, "run_times": {"this_property": ["HSE06 single point with band energies (8 atoms, 5×5×5 k-mesh, bands at 1 k-point): 47 s on 16 vCPUs (Intel Xeon).", "r²SCAN single point with independent-particle optics, 2 runs (8 atoms, 128 k-points): 12 s (1 k-point for the optics, 12 empty bands) and 7.1 min (30 empty bands) on 4 vCPUs.", "Together these used 42 vCPU-minutes."]}}